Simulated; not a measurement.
{"formula": "Y4RhAl", "space_group": "F-43m", "property": "pair of antisites", "of": {"defect": "Al and Rh on each other's sites", "charge": 0}, "method": {"name": "r²SCAN supercell, relaxed in a fixed cell", "program": "dft", "known_error": "It wasn't checked against measurement; in our tests larger cells changed it by up to 0.52 eV, and may change it by more where the two atoms aren't neighbours or leave their sites."}, "notes": ["Two nearby atoms of unlike elements, from among Al, Rh and Y, were exchanged in a supercell of 48 atoms that repeats every 9.6 Å, and all atoms were relaxed in the fixed cell.", "An element's sites are numbered in the order in which the structure lists them."], "values": {"energy_to_exchange_two_nearby_atoms_eV": 1.39}, "structure": {"cell": {"a": 13.52}, "sites": [["Y", "16e", 0.1015, 0.1015, 0.1015], ["Y", "24f", 0.3126, 0, 0], ["Y", "24g", 0.5574, 0.25, 0.25], ["Rh", "16e", 0.8921, 0.8921, 0.8921], ["Al", "16e", 0.3275, 0.3275, 0.3275]], "relaxed_in": "r²SCAN", "starting_structure": "a calculated one from the Materials Cloud three-dimensional crystals database, as copied in the data set Massive Atomic Diversity"}, "ground_state": {"method": "r²SCAN", "program": "dft", "energy_above_hull_meV_per_atom": 0, "magnetic_order": "none"}, "notes_on_the_results": {"notes": ["The cheapest pair that stays exchanged is Al–Rh (4.89 Å), whose exchange takes 1.39 eV.", "The mean distance to the atoms that were nearest to each site goes from 3.13 to 2.97 Å with Rh on Al's site (3 Y and 3 Al, which end at 2.88 to 3.07 Å) and from 2.82 to 2.99 Å with Al on Rh's site (6 Y).", "A learned potential (PET-OMat) gave DFT its first guesses, and found no other low minimum by pushing the atoms around this pair, leaving aside any in which it goes back. Also relaxed: Al–Y1 (3.34 Å), 0.20 eV higher; Al–Y2 (3.31 Å), 0.22 eV higher; Al–Y3 (3.44 Å), 0.32 eV higher; Rh–Y2 (5.60 Å), 2.71 eV higher; Rh–Y1 (4.90 Å), 3.21 eV higher; Rh–Y3 (5.28 Å), 3.42 eV higher; another Rh–Y3 (5.28 Å), 3.42 eV higher. Part of that comparison is only on the relaxation's coarser k-points. Rh–Y2 (3.45 Å), Rh–Y3 (2.80 Å), Rh–Y1 (2.83 Å) and another Rh–Y2 (5.60 Å) don't count, since on relaxing one of the two atoms goes back to its own site, or to another site of its element, or a like atom takes the site that it left."]}, "run_times": {"this_property": ["The learned potential PET-OMat, relaxations of a supercell with an antisite pair, 2 runs (48 atoms): 47 s (7 defect positions) and 78 s (5 defect positions) on 16 vCPUs.", "r²SCAN relaxation in a fixed cell, 19 runs (48 atoms, 16 k-points): from 54 s (4 steps) to 11 min (spin-polarised, 4 steps) on 16 vCPUs, summing to 54 min.", "r²SCAN single point, 27 runs: from 17 s (24 atoms, 6×6×6 k-mesh) to 14 min (48 atoms, 108 k-points, spin-polarised) on 16 vCPUs (AMD EPYC), summing to 1.8 h.", "r²SCAN single point (24 atoms, 32 k-points): 19 s on 4 vCPUs (AMD EPYC).", "Together these used 44 vCPU-hours.", "Its runs, timed or not, include those on the perfect crystal."]}}